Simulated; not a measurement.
{"formula": "ScWN3", "space_group": "R3c", "property": "point defect", "of": {"defect": "interstitial W"}, "method": {"name": "HSE06 supercell at one k-point, with the atoms held where r²SCAN left them after a search in PBEsol, and corrected for its size", "program": "VASP 6.6.1, with our DFT code for the band gap and the permittivities, and pydefect 0.10.1 for the correction"}, "notes": ["Charges from +6 to +2 were calculated, in a supercell of 80 atoms whose images lie 10.6 Å apart. There, at one mean-value k-point, away from Γ, VASP relaxed 14 defect structures with PBEsol, and then, with r²SCAN, the best at each charge that the defect held. A relaxation stops, often at its first step in the second functional, once it is predicted to gain under 4 meV more in the first or 8 meV in the second, and that gain is counted. One that runs out of steps may have up to 50 meV left. The size correction (after Kumagai and Oba) uses a static permittivity of 23 to 90 by axis.", "Each charge's spin was chosen at a k-point that splits degenerate levels, and in PBEsol unless another came close there, so a higher one may be the true one. Only its likeliest places were calculated, so a lower one may have been missed. Only the nearest neighbours are listed, so longer bonds may be left out.", "The remaining notes are on the crystal's structure and ground state.", "The gap in r²SCAN is typically 20 to 30% too narrow, by our tests.", "With spin–orbit coupling a gap in r²SCAN is usually too narrow, so it needn't be nearer the real one than the gap without."], "caution": "Some of these results are doubtful; see the notes after them.", "values": {"host_band_gap_eV": 2.44, "stable_charges": [6, 4, 3, 2, 1, 0], "further_charges_may_be_stable": true, "transition_levels": [{"charges": "+6/+4", "above_valence_band_eV": 1.66, "below_conduction_band_eV": 0.78}, {"charges": "+4/+3", "above_valence_band_eV": 2.4, "below_conduction_band_eV": 0.04, "kind": "shallow donor"}, {"charges": "+3/+2", "above_valence_band_eV": 2.42, "below_conduction_band_eV": 0.02, "kind": "shallow donor"}, {"charges": "+2/+1", "above_valence_band_eV": 2.43, "below_conduction_band_eV": 0.01, "kind": "shallow donor"}, {"charges": "+1/0", "above_valence_band_eV": 2.44, "below_conduction_band_eV": 0.0, "kind": "shallow donor"}]}, "structure": {"cell": {"a": 5.318, "c": 14.16}, "sites": [["Sc", "6a", 0, 0, 0], ["W", "6a", 0, 0, 0.2207], ["N", "18b", 0.0545, 0.3402, 0.2782]], "relaxed_in": "r²SCAN", "starting_structure": "a calculated one from the Alexandria database"}, "ground_state": {"method": "r²SCAN", "program": "our DFT code", "energy_above_hull_meV_per_atom": 49, "magnetic_order": "none"}, "notes_on_the_results": {"notes": ["VASP then ran HSE06 on four of the defect's structures and on the perfect cell, with the atoms held. Those are the states that were stable in r²SCAN or might become so, with any other spin that lay lowest in PBEsol but that neither of the two could hold, and the hybrid hasn't tested any other charge. The valence-band top is the perfect cell's highest level, moved by r²SCAN's step from its k-point to the true top, and the gap of 2.4 eV is HSE06's by our DFT code. These values leave out spin–orbit coupling, which narrows the ground state's gap by 0.11 eV.", "As the Fermi level rises through the gap, the defect's charge goes from +6 to +4, then +3, then +2, then +1, then 0. (+6/+4) lies 1.66 eV above the valence-band top and 0.78 eV below the conduction-band bottom. It takes more than one electron at once, but there the charge +5 lies 0.04 eV higher, so near that a negative U isn't shown. (+4/+3) is shallow: no deeper state of its electron was found, and a hydrogen-like model with a calculated band mass of 0.6 free-electron masses binds it by roughly 0.04 eV. (+3/+2) is shallow: no deeper state of its electron was found, and a hydrogen-like model with a calculated band mass of 0.6 free-electron masses binds it by roughly 0.023 eV. (+2/+1) is shallow: no supercell had that charge, and a hydrogen-like model with a calculated band mass of 0.6 free-electron masses binds it by roughly 0.01 eV. (+1/0) is shallow: no supercell had that charge, and a hydrogen-like model with a calculated band mass of 0.6 free-electron masses binds it by under 0.01 eV. No negative state was found to be stable in the gap.", "Counting from the valence-band top, the study from r²SCAN's energies, in the same gap, has (+6/+4) at 1.65 eV; (+4/+3) shallow, about 0.04 eV from the conduction-band bottom by a hydrogen-like model; (+3/+2) shallow, about 0.023 eV from the conduction-band bottom by a hydrogen-like model; (+2/+1) shallow, about 0.01 eV from the conduction-band bottom by a hydrogen-like model; (+1/0) shallow, under 0.01 eV from the conduction-band bottom by a hydrogen-like model.", "At a charge of +4, it has 6 N at 1.96 to 2.22 Å, and one W atom has moved 0.7 Å away from it. At a charge of +6, it has 5 N at 1.87 to 2.16 Å, and one W atom has moved 1.0 Å away from it.", "In HSE06 some of the charge is in a band at a charge of +3, so that state is left out.", "At a charge of +4, HSE06 leaves a force of 0.9 eV/Å, net of any in the perfect cell, on an atom, so that state might gain up to some tenths of an eV by relaxing.", "Where W has a partly filled d or f shell, its levels are less sure, since its structures and spins come from semilocal functionals, and a hybrid too can misplace such a shell. No run was made at a charge of +1 and 0, so a deeper state there isn't ruled out. No run was made at a negative charge, since the search stops where PBEsol shows no level of the defect's own for more electrons, so such a state isn't ruled out. At a charge of +6 the correction for the cell's size is 1.2 eV. It takes the charge as a point, and hasn't been tested here at so high a charge, so what rests on that state is less sure than usual.", "These further numbers aren't settled. A state at a charge of +3 isn't counted, since some of the charge is in a band. If it is counted, then by HSE06's own states, at +6, +5, +4 and +3, (+4/+3) lies 0.02 eV below the conduction-band bottom. The energy of so spread an electron depends on the cell. At its one k-point, the perfect crystal's lowest empty level lies 0.10 eV above the conduction-band bottom, and the electron gains up to 0.14 eV by exchange with itself.", "A shallow level's depth isn't the hybrid's own, since the model takes its mass and permittivity from the study in r²SCAN. HSE06 often makes so wide a gap too narrow, by a few tenths of an eV or, in the widest, by over 2 eV, so levels may lie further from one edge or both than is given, and one just inside the true gap may be missed."], "on_the_method": {"known_error": "This sort of defect wasn't checked systematically, but donors' levels deeper than 0.1 eV were 0.3 eV from measured ones on average, and anion vacancies' 0.5 eV."}}, "run_times": {"this_property": ["Our DFT code, r²SCAN single point (10 atoms, 108 k-points): 9 s on 4 vCPUs (AMD EPYC).", "Our DFT code, HSE06 single point with band energies (10 atoms, 108 k-points, bands at 4 k-points): 41 s on 16 vCPUs (AMD EPYC).", "Our DFT code, r²SCAN single point with band energies (10 atoms, 196 k-points, bands at 4 k-points): 10 s on 4 vCPUs (AMD EPYC).", "Our DFT code, r²SCAN DFPT Γ-point phonons, permittivity and Born charges with their ground state (10 atoms, 5×5×5 k-mesh, further k-points of its own for the field's response): 23 s on 16 vCPUs (AMD EPYC).", "pydefect, finite-size charge corrections, 23 runs: 2 to 5 s each on 4 vCPUs, summing to 54 s.", "Its runs, timed or not, include those on the perfect crystal, and the semilocal search for the defect's structures."]}}